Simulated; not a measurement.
{"material": "amorphous SiO₂/largely crystalline HfO₂ with an oxide layer of 50% Rb and 50% Sr, at 10.9×10¹⁴ cations/cm²", "family": "thinner and thicker dipole layers between amorphous silica and largely crystalline hafnia", "design": {"dopant": "Rb", "codopant": "Sr", "share": 50, "cations": 12}, "added_cations_1e14_per_cm2": {"Rb": 5.44, "Sr": 5.44}, "method": "Learned potentials made this structure. NEP89 quenched the two films, and PET-MAD relaxed them, and then, with every mass set to 25 u, melted the middle of the stack at 5000 K, held it at 3200 K for 4.5 ps, cooled it to 1400 K in 9 ps and then to 100 K, and relaxed it. r²SCAN at 500 eV (PAW, Γ point, dipole correction) then relaxed it for up to 12 steps, towards 0.12 eV/Å. Atoms tagged 0 stayed where the potentials put them, and those tagged 2 moved as one body. The undoped stacks' and crystalline oxides' values were calculated beforehand in the DFT code, with the same PAW files. A threshold shift is the vacuum step of a blank, which is the same stack with a layer of HfO₂, less this stack's. The blank's layer has as many cations as this one. What HSE06 adds to the blank is taken from a blank with eight. No cell was tested for whether bonds still join the silica to the hafnia.", "check_against_measurements": "At this dose the method failed its check. With La, Al and Y, mean shifts from the blank were 0.37 V off, where predicting no shift gives 0.29, though the three came out in the measured order. From the stack with no layer, which wasn't the check's zero, they were 0.20 V off. The measured values were interpolated or scaled from other doses, and the other elements and quantities are unchecked at this one. No measured shift was compared for Rb. Measured with Sr alone, in other stacks: the most negative of five caps of unknown dose (Kirsch et al., Applied Physics Letters, 2008), whose shifts were 0.25 to 0.6 V in size (Sivasubramani et al., VLSI Symposium 2007).", "limits": "There is no silicon channel, gate metal or fixed charge, and the layer was put at the interface by hand. The potentials have no explicit long-range electrostatics. PET-MAD's energies favour large dipoles more than r²SCAN's do, so it probably exaggerates differences between layers. The slab's free faces can set its gap. The melt's height is fixed by an assumed volume for each oxide, which the added thickness mostly repeats.", "note": "This is one small glass. Its step scatters from glass to glass by 0.6 to 1.2 V, depending on the layer, so only the mean of many is a prediction. A state's shares are as the DFT code divides it among the atoms, and another division would give other shares.", "zero_of_the_shifts": "The blank only adds HfO₂ to HfO₂, which should shift nothing, yet its vacuum step lies 0.41 ± 0.05 V from that of the stack with no layer, for an unknown cause. So the zero of these shifts is unsure by about that much, and those from the blank were mostly more negative than the measured ones.", "threshold_shift_of_all_cells_V": {"mean": -2.36, "standard_error": 0.113, "cells": 120, "mean_from_the_stack_with_no_layer": -1.944}, "r2SCAN": {"vacuum_step_hafnia_less_silica_eV": 1.364, "slab_gap_eV": 2.926, "highest_filled_state_shares": {"O": 0.95, "Si": 0.0, "Hf": 0.05, "Rb": 0.0, "Sr": 0.0}, "lowest_empty_state_shares": {"O": 0.68, "Si": 0.24, "Hf": 0.0, "Rb": 0.06, "Sr": 0.02}, "threshold_shift_V": -3.112, "largest_force_left_eV_per_angstrom": 0.1, "dopants": {"Rb": {"effective_coordination_number": 6.61, "oxygen_bond_angstrom": 2.974, "share_of_its_oxygens_on_Si": 0.7, "share_of_its_oxygens_on_Hf": 0.38}, "Sr": {"effective_coordination_number": 5.27, "oxygen_bond_angstrom": 2.52, "share_of_its_oxygens_on_Si": 0.25, "share_of_its_oxygens_on_Hf": 0.79}}, "Si_O_Si_bridges": 45, "oxygens_on_one_Si": 7, "O_O_bonds": 0}, "structure_from_the_learned_potentials": {"cell_angstrom": [10.5, 10.5, 31.0], "elements": "O Si O O O Si Si Si Si O O Si O O O O Si O O O O O O Si O Si O O O O O Si O O O O Si O O Si O O Si O Si Si O O O Si Si Si Si O Si Si O Si O O O Si Si O O O O O O O O O O Hf O O O Hf Hf Hf O O O Hf O O O O Hf Hf Hf Hf O Hf Hf O O O O O Hf Hf O O O Hf Hf Hf O O O O O O O Hf O O O O O O O Hf O O Hf Hf Hf O O Hf O O O O Hf O O O O O O Hf Rb Rb Rb Sr Rb Rb Sr O O O Sr O Rb O Sr O Sr O Sr O O", "tags": "100111011111110000011000110101110111101010111000010100011101000001110001222211122121211111112122112221212221222211121112211212122111221122112212111111111111111111111", "positions_angstrom": [[4.464, 8.83, 12.285], [4.524, 10.298, 6.098], [1.972, 4.996, 6.644], [3.418, 0.187, 10.004], [4.012, 3.446, 13.25], [5.169, 2.271, 13.283], [3.104, 3.962, 7.215], [10.377, 4.772, 12.85], [5.714, 8.827, 11.325], [0.427, 7.802, 10.986], [9.218, 3.662, 13.37], [10.406, 7.962, 12.546], [2.237, 1.539, 11.833], [6.698, 2.861, 13.05], [4.598, 0.019, 7.736], [3.506, 0.895, 5.435], [0.924, 6.164, 7.11], [7.426, 4.479, 6.492], [9.435, 8.549, 8.808], [1.319, 4.273, 13.492], [6.839, 9.958, 11.708], [1.912, 10.171, 7.04], [0.801, 6.593, 8.679], [9.848, 1.529, 6.443], [10.104, 6.395, 13.203], [4.814, 6.105, 14.815], [3.828, 8.836, 5.874], [8.673, 1.145, 12.533], [4.62, 3.964, 6.548], [2.643, 2.845, 15.468], [4.956, 5.253, 10.789], [10.139, 7.319, 9.612], [3.237, 8.404, 8.393], [4.801, 1.217, 12.099], [3.291, 5.411, 14.74], [7.479, 5.102, 11.592], [3.588, 1.477, 11.011], [7.57, 10.186, 7.692], [8.446, 3.084, 10.845], [2.565, 8.672, 6.918], [9.122, 9.006, 12.392], [9.697, 3.078, 6.849], [8.198, 2.734, 12.385], [6.502, 7.418, 11.386], [6.112, 5.917, 11.792], [2.15, 1.126, 6.318], [9.974, 0.565, 7.756], [9.91, 5.659, 6.726], [6.497, 2.114, 7.079], [4.68, 4.187, 9.593], [7.138, 0.727, 6.508], [8.407, 10.286, 11.647], [8.919, 4.444, 7.197], [8.658, 4.427, 8.816], [4.135, 9.626, 9.021], [8.708, 4.787, 10.443], [5.401, 8.988, 9.743], [2.799, 3.919, 14.276], [6.092, 4.233, 8.694], [0.952, 8.606, 13.549], [2.488, 2.455, 7.214], [8.942, 10.105, 8.574], [6.124, 3.7, 7.15], [1.508, 7.546, 6.436], [8.492, 1.073, 5.663], [8.925, 6.426, 10.1], [8.871, 0.137, 10.122], [10.28, 4.688, 11.235], [3.309, 4.565, 8.68], [6.03, 0.002, 5.562], [0.724, 1.404, 5.586], [4.212, 2.739, 10.149], [3.606, 2.721, 23.747], [5.356, 3.838, 24.028], [0.109, 5.248, 23.546], [5.349, 5.208, 25.497], [5.433, 4.008, 21.982], [7.288, 0.194, 21.459], [7.078, 5.114, 21.419], [7.109, 1.255, 25.138], [7.107, 10.498, 23.556], [8.974, 4.428, 16.99], [1.855, 10.458, 25.51], [4.179, 1.47, 16.546], [7.103, 7.972, 23.739], [5.553, 9.297, 21.784], [1.769, 9.26, 21.82], [7.374, 1.54, 18.483], [3.714, 8.801, 16.855], [5.613, 8.188, 20.074], [0.008, 2.942, 21.358], [5.653, 2.424, 19.195], [3.594, 5.248, 23.546], [8.94, 4.893, 18.841], [8.86, 3.836, 24.031], [8.853, 5.211, 25.498], [9.06, 1.295, 21.343], [4.081, 8.607, 18.881], [8.861, 10.459, 25.508], [5.356, 10.459, 25.511], [5.354, 9.089, 24.038], [3.631, 4.84, 21.276], [3.603, 10.497, 23.554], [4.034, 1.23, 18.528], [0.108, 2.721, 23.749], [3.6, 6.5, 25.132], [1.857, 3.839, 24.035], [0.023, 10.188, 21.427], [0.108, 10.499, 23.55], [0.102, 7.973, 23.742], [5.36, 2.401, 25.557], [1.849, 7.652, 25.561], [2.912, 5.979, 19.924], [5.823, 1.418, 20.91], [7.228, 9.558, 19.715], [3.608, 1.252, 25.138], [9.971, 6.63, 18.412], [8.78, 3.964, 21.916], [8.771, 9.23, 21.962], [1.859, 2.401, 25.565], [5.354, 7.649, 25.56], [7.022, 4.208, 19.489], [5.447, 6.36, 20.902], [7.101, 6.502, 25.127], [2.888, 10.399, 15.963], [7.099, 5.247, 23.542], [7.358, 10.478, 17.33], [8.854, 9.089, 24.034], [0.108, 1.25, 25.138], [10.221, 9.262, 19.671], [5.448, 10.22, 16.722], [8.653, 8.036, 19.161], [7.11, 2.722, 23.744], [8.85, 7.651, 25.558], [8.145, 0.908, 15.856], [1.869, 3.816, 21.863], [1.852, 9.089, 24.035], [3.602, 7.972, 23.748], [8.713, 8.931, 17.278], [1.08, 1.321, 20.79], [1.853, 5.209, 25.508], [8.858, 2.402, 25.564], [8.35, 6.383, 20.43], [0.102, 6.503, 25.131], [0.108, 1.317, 14.608], [1.966, 4.306, 17.975], [2.767, 6.562, 11.737], [7.299, 3.29, 15.802], [10.404, 1.184, 18.186], [0.558, 2.363, 9.781], [10.437, 7.454, 16.203], [5.321, 3.023, 17.174], [5.825, 5.376, 15.774], [6.726, 7.351, 18.58], [5.224, 5.486, 18.179], [10.325, 3.681, 19.542], [6.732, 9.072, 14.416], [2.026, 7.885, 17.13], [2.92, 10.12, 13.467], [5.422, 6.036, 13.259], [1.734, 7.867, 19.628], [4.492, 7.628, 15.363], [3.454, 0.722, 21.242], [5.152, 1.501, 14.67], [4.161, 3.693, 19.736]]}, "structure_after_r2SCAN": {"cell_angstrom": [10.5, 10.5, 31.0], "elements": "O Si O O O Si Si Si Si O O Si O O O O Si O O O O O O Si O Si O O O O O Si O O O O Si O O Si O O Si O Si Si O O O Si Si Si Si O Si Si O Si O O O Si Si O O O O O O O O O O Hf O O O Hf Hf Hf O O O Hf O O O O Hf Hf Hf Hf O Hf Hf O O O O O Hf Hf O O O Hf Hf Hf O O O O O O O Hf O O O O O O O Hf O O Hf Hf Hf O O Hf O O O O Hf O O O O O O Hf Rb Rb Rb Sr Rb Rb Sr O O O Sr O Rb O Sr O Sr O Sr O O", "tags": "100111011111110000011000110101110111101010111000010100011101000001110001222211122121211111112122112221212221222211121112211212122111221122112212111111111111111111111", "positions_angstrom": [[4.479, 8.779, 12.182], [4.524, 10.298, 6.098], [1.972, 4.996, 6.644], [3.358, 0.166, 9.971], [4.116, 3.412, 13.141], [5.242, 2.205, 13.174], [3.104, 3.962, 7.215], [10.46, 4.758, 12.805], [5.761, 8.809, 11.281], [0.48, 7.809, 10.942], [9.309, 3.651, 13.338], [10.501, 7.96, 12.512], [2.334, 1.534, 11.862], [6.78, 2.808, 13.06], [4.598, 0.019, 7.736], [3.506, 0.895, 5.435], [0.924, 6.164, 7.11], [7.426, 4.479, 6.492], [9.435, 8.549, 8.808], [1.431, 4.287, 13.375], [6.9, 9.876, 11.774], [1.912, 10.171, 7.04], [0.801, 6.593, 8.679], [9.848, 1.529, 6.443], [10.186, 6.388, 13.148], [4.889, 6.094, 14.724], [3.828, 8.836, 5.874], [8.758, 1.126, 12.494], [4.62, 3.964, 6.548], [2.672, 2.769, 15.317], [4.948, 5.214, 10.767], [10.149, 7.321, 9.612], [3.237, 8.404, 8.393], [4.951, 1.23, 11.896], [3.408, 5.326, 14.687], [7.492, 5.082, 11.553], [3.631, 1.456, 10.96], [7.57, 10.186, 7.692], [8.491, 3.075, 10.847], [2.565, 8.672, 6.918], [9.212, 8.996, 12.382], [9.697, 3.078, 6.849], [8.273, 2.706, 12.392], [6.51, 7.38, 11.22], [6.131, 5.905, 11.711], [2.15, 1.126, 6.318], [9.974, 0.565, 7.756], [9.91, 5.659, 6.726], [6.497, 2.114, 7.079], [4.674, 4.166, 9.573], [7.138, 0.727, 6.508], [8.447, 10.256, 11.662], [8.919, 4.444, 7.197], [8.658, 4.427, 8.816], [4.135, 9.626, 9.021], [8.743, 4.772, 10.443], [5.461, 9.088, 9.708], [2.891, 3.86, 14.165], [6.092, 4.233, 8.694], [1.082, 8.605, 13.464], [2.488, 2.455, 7.214], [8.942, 10.105, 8.574], [6.124, 3.7, 7.15], [1.508, 7.546, 6.436], [8.492, 1.073, 5.663], [8.949, 6.417, 10.099], [8.856, 0.122, 10.116], [10.327, 4.676, 11.19], [3.309, 4.565, 8.68], [6.03, 0.002, 5.562], [0.724, 1.404, 5.586], [4.175, 2.704, 10.033], [3.721, 2.83, 23.443], [5.471, 3.947, 23.725], [0.224, 5.357, 23.243], [5.464, 5.318, 25.194], [5.546, 4.104, 21.67], [7.423, 0.342, 21.195], [7.166, 5.225, 21.161], [7.224, 1.364, 24.834], [7.222, 10.607, 23.252], [9.13, 4.918, 16.742], [1.97, 10.568, 25.206], [4.251, 1.456, 16.416], [7.218, 8.081, 23.435], [5.675, 9.444, 21.501], [1.872, 9.366, 21.524], [7.492, 1.742, 18.098], [3.744, 8.787, 16.741], [5.693, 8.312, 19.834], [0.13, 3.077, 21.06], [5.781, 2.564, 18.948], [3.709, 5.358, 23.243], [9.074, 5.1, 18.666], [8.975, 3.946, 23.727], [8.968, 5.321, 25.194], [9.18, 1.43, 21.085], [4.096, 8.726, 18.742], [8.976, 10.568, 25.204], [5.472, 10.569, 25.207], [5.469, 9.199, 23.734], [3.745, 4.947, 21.001], [3.718, 10.606, 23.25], [4.179, 1.287, 18.387], [0.224, 2.831, 23.445], [3.715, 6.609, 24.828], [1.972, 3.948, 23.731], [0.159, 10.342, 21.138], [0.223, 10.608, 23.246], [0.217, 8.082, 23.438], [5.475, 2.511, 25.254], [1.964, 7.761, 25.258], [3.082, 6.081, 19.62], [5.978, 1.564, 20.637], [7.311, 9.765, 19.402], [3.723, 1.362, 24.834], [10.161, 6.816, 18.412], [8.895, 4.1, 21.581], [8.886, 9.317, 21.592], [1.974, 2.511, 25.261], [5.469, 7.758, 25.256], [7.134, 4.352, 19.172], [5.535, 6.488, 20.665], [7.216, 6.611, 24.823], [2.877, 10.397, 15.948], [7.214, 5.357, 23.239], [7.448, 10.542, 17.124], [8.969, 9.199, 23.73], [0.223, 1.36, 24.834], [10.367, 9.478, 19.352], [5.531, 10.221, 16.555], [8.765, 8.242, 19.039], [7.225, 2.832, 23.44], [8.965, 7.761, 25.255], [8.229, 0.914, 15.601], [1.972, 3.952, 21.553], [1.967, 9.199, 23.731], [3.717, 8.082, 23.444], [8.801, 8.974, 17.082], [1.208, 1.458, 20.488], [1.968, 5.319, 25.205], [8.973, 2.512, 25.261], [8.39, 6.544, 20.195], [0.217, 6.613, 24.828], [0.211, 0.986, 14.478], [2.11, 4.449, 17.704], [2.813, 6.576, 11.782], [7.51, 3.355, 15.825], [10.638, 1.27, 17.894], [0.579, 2.273, 9.874], [10.435, 7.264, 16.13], [5.359, 3.058, 16.881], [6.0, 5.444, 15.625], [6.808, 7.52, 18.349], [5.306, 5.63, 17.997], [10.434, 3.789, 19.22], [7.008, 8.657, 14.486], [2.136, 7.751, 16.936], [3.108, 10.121, 13.485], [5.451, 6.071, 13.16], [1.762, 7.894, 19.454], [4.538, 7.615, 15.231], [3.601, 0.758, 20.918], [5.05, 1.305, 14.454], [4.283, 3.815, 19.438]]}, "run_times": ["melt and quench of 2 cells with the learned potential PET-MAD, 64 runs (165 atoms): 2,137 to 5,387 s each on 4 vCPUs (AMD EPYC, Intel Xeon).", "r²SCAN relaxation, 121 runs (165 atoms): 129 to 1,321 s each on 16 vCPUs (AMD EPYC, Intel Xeon).", "HSE06 single point, 4 runs (165 atoms): 450 to 978 s each on 16 vCPUs (AMD EPYC, Intel Xeon)."]}